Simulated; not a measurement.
{"formula": "MnAu14Ga", "space_group": "Amm2", "property": "magnetic ground state among collinear orders", "method": {"name": "r²SCAN", "program": "dft", "known_error": "On metals of V to Ni other than oxides and halides in our tests, it told rightly whether a magnet has a net moment or is an antiferromagnet in 82 of 96, made strong magnets' net moments 14% too large on average, and gave moments to 13 of 22 that have no magnetic order. Its competing phases and elements may have used any of our builds. Put on one zero, their energies agreed within 0.13 meV per atom in nine of ten, but about one magnetic run in fifty ended in another state."}, "notes": ["The moments are spins alone, and a site's is that within a sphere whose radius is about 0.4 of its atom's shortest bond.", "The values with spin–orbit coupling rest on a further run, with no atom moved and the spins started along c. All the others leave it out.", "Plain r²SCAN's moments in the antiferromagnetic metals that we tested were about right where the measured ones are large, but 1 to 2 μB too high where those are about 2 μB or less. Plain r²SCAN also gives moments, small or large, to many metals that have no magnetic order."], "caution": "Some of these results are doubtful; see the notes after them.", "values": {"magnetic_order": "antiferromagnetic", "kind_of_order_is_decided_in_this_method": true, "net_moment_μB_per_formula_unit": 0.0, "site_moments_μB": {"Mn": [4.29, -4.29]}, "with_spin_orbit": {"sizes_of_spin_moments_μB": {"Mn": 4.26}}, "without_it_on_the_same_k_points": {"sizes_of_spin_moments_μB": {"Mn": 4.27}}, "list_of_orders": [{"order": "the ground state's order (spins opposed in all of the Mn–Mn pairs at 5.78 Å and none at 9.39 Å)", "energy_meV_per_magnetic_atom": -48}, {"order": "spins opposed in all of the Mn–Mn pairs at 5.78 Å and all at 9.39 Å", "energy_meV_per_magnetic_atom": -40}, {"order": "spins opposed in half of the Mn–Mn pairs at 5.78 Å and none at 9.39 Å", "energy_meV_per_magnetic_atom": -21}, {"order": "spins opposed in half of the Mn–Mn pairs at 5.78 Å and all at 9.39 Å", "energy_meV_per_magnetic_atom": -14.6}, {"order": "parallel spins", "energy_meV_per_magnetic_atom": 0}]}, "structure": {"cell": {"a": 9.43, "b": 5.974, "c": 9.853}, "sites": [["Mn", "2a", 0, 0, 0], ["Au", "2b", 0.5, 0, 0.1473], ["Au", "2b", 0.5, 0, 0.649], ["Au", "4c", 0.2477, 0, 0.8254], ["Au", "4c", 0.251, 0, 0.3216], ["Au", "4d", 0, 0.2481, 0.2541], ["Au", "4e", 0.5, 0.2497, 0.4007], ["Au", "8f", 0.2383, 0.2515, 0.0709], ["Ga", "2a", 0, 0, 0.5026]], "relaxed_in": "r²SCAN", "starting_structure": "a calculated one from the Alexandria database"}, "ground_state": {"method": "r²SCAN", "program": "dft", "energy_above_hull_meV_per_atom": 39}, "notes_on_the_results": {"notes": ["By their coarse meshes of k-points, the list's energies can be several meV off.", "Spins are opposed in all of the Mn–Mn pairs at 5.76 Å and in none at 5.97 Å. The spins form alternating (001) layers, 4.9 Å apart.", "This is the lowest state found from six collinear starts. The list's distances and energies, per Mn, are from rougher runs with fewer k-points, on the structure relaxed from parallel spins. With the two compared states relaxed and with the full k-points, this state lies 52 meV per Mn below parallel spins. The list leaves out further states, from −6.8 up."]}}